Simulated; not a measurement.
{"formula": "GeSiS3", "space_group": "P2_1/c", "property": "point defect", "of": {"defect": "V on Ge's site"}, "method": {"name": "HSE06 supercell at one k-point, with the atoms held where r²SCAN+rVV10 left them after a search in PBEsol, and corrected for its size", "program": "VASP 6.6.1, with our DFT code for the band gap and the permittivities, and pydefect 0.10.1 for the correction", "known_error": "Twelve levels of V to Ni in five semiconductors, none an oxide or halide, lay 0.2 eV too near the valence band on average and up to 0.75."}, "notes": ["Charges from +3 to −3 were calculated, in a supercell of 60 atoms whose images lie 10.5 Å apart. There, at one mean-value k-point, away from Γ, VASP relaxed 42 defect structures with PBEsol, and then, with r²SCAN+rVV10, the best at each charge that the defect held. A relaxation stops, often at its first step in the second functional, once it is predicted to gain under 4 meV more in the first or 8 meV in the second, and that gain is counted. One that runs out of steps may have up to 50 meV left. The size correction (after Kumagai and Oba) uses a static permittivity of 5.9 to 14.5 by axis.", "Only the nearest neighbours are listed, so longer bonds may be left out.", "The remaining notes are on the crystal's structure and ground state.", "The gap in r²SCAN+rVV10 is typically 20 to 30% too narrow, by our tests."], "caution": "Some of these results are doubtful; see the notes after them.", "structure": {"cell": {"a": 7.05, "b": 10.491, "c": 6.562, "beta": 107.14}, "sites": [["Ge", "4e", 0.1244, 0.0429, 0.2774], ["Si", "4e", 0.3083, 0.7245, 0.4861], ["S", "4e", 0.0492, 0.664, 0.9], ["S", "4e", 0.2169, 0.5296, 0.4398], ["S", "4e", 0.5084, 0.7355, 0.8039]], "relaxed_in": "r²SCAN+rVV10", "starting_structure": "a calculated one from the Alexandria database"}, "values": {"host_band_gap_eV": 2.9, "stable_charges": [1, 0, -2], "transition_levels": [{"charges": "+1/0", "above_valence_band_eV": 0.63, "below_conduction_band_eV": 2.27}, {"charges": "0/-2", "above_valence_band_eV": 2.41, "below_conduction_band_eV": 0.49}]}, "ground_state": {"method": "r²SCAN+rVV10", "program": "our DFT code", "energy_above_hull_meV_per_atom": 26, "magnetic_order": "none"}, "notes_on_the_results": {"notes": ["VASP then ran HSE06 on six of the defect's structures and on the perfect cell, with the atoms held. Those are the states that were stable in r²SCAN or might become so, with any other spin that lay lowest in PBEsol but that neither of the two could hold, and the hybrid hasn't tested any other charge. The valence-band top is the perfect cell's highest level, moved by r²SCAN's step from its k-point to the true top, and the gap of 2.9 eV is HSE06's by our DFT code.", "As the Fermi level rises through the gap, the defect's charge goes from +1 to 0, then −2. (+1/0) lies 0.63 eV above the valence-band top and 2.27 eV below the conduction-band bottom. (0/−2) lies 2.41 eV above the valence-band top and 0.49 eV below the conduction-band bottom. It takes more than one electron at once (negative U), and there the charge −1 lies 0.21 eV higher.", "Counting from the valence-band top, the study from r²SCAN+rVV10's energies, in the same gap, has (+1/0) at 0.80 eV; (0/−2) at 2.33 eV.", "At a charge of +1, with two unpaired electrons and 89% of the atoms' spin on one V, it has 5 S at 2.27 to 2.62 Å, where Ge had 3 S at 2.41 to 2.60 Å, and lies 0.6 Å off the site. At a charge of 0, with three unpaired electrons and 95% of the atoms' spin on one V, it has 5 S at 2.42 to 2.67 Å, where Ge had 3 S at 2.41 to 2.60 Å, and lies 0.5 Å off the site. At a charge of −2, with three unpaired electrons and 95% of the atoms' spin on one V, it has 5 S at 2.44 to 2.56 Å, where Ge had 3 S at 2.41 to 2.60 Å, and lies 0.5 Å off the site, and 2 Ge atoms have moved 0.7 to 0.8 Å off their sites.", "In HSE06 some of the charge is in a band at a charge of +3, so that state is left out.", "At a charge of −3 at least one starting structure didn't settle, or rearranged the whole cell, and is left out. Where V has a partly filled d or f shell, its levels are less sure, since its structures and spins come from semilocal functionals, and a hybrid too can misplace such a shell.", "In the study in r²SCAN, the last two electrons at a charge of −2 leave the spin as it was, and this V's bonds about as long. So they may be a pair that the perfect crystal would trap too, which wasn't calculated, and that charge may not be the defect's own. HSE06 often makes so wide a gap too narrow, by a few tenths of an eV or, in the widest, by over 2 eV, so levels may lie further from one edge or both than is given, and one just inside the true gap may be missed."]}, "run_times": {"this_property": ["Our DFT code, r²SCAN single point, 2 runs (20 atoms): 10 s (24 k-points) and 17 s (90 k-points) on 4 vCPUs (Intel Xeon 6975P-C).", "Our DFT code, r²SCAN single point with band energies, 3 runs (20 atoms, 24 k-points): from 11 s (bands at 17 k-points) to 36 s (bands at 78 k-points) on 4 vCPUs, summing to 65 s.", "Our DFT code, r²SCAN single point with band energies (20 atoms, 48 k-points, bands at 4 k-points): 3 s on one H100 GPU.", "Our DFT code, HSE06 single point with band energies (20 atoms, 24 k-points, bands at 2 k-points): 3.9 min on 16 vCPUs (AMD EPYC).", "Our DFT code, r²SCAN DFPT Γ-point phonons, permittivity and Born charges with their ground state (20 atoms, 32 k-points, further k-points of its own for the field's response): 2.5 min on 4 vCPUs (AMD EPYC 9R45).", "pydefect, finite-size charge corrections, 50 runs: 2 to 4 s each on 4 vCPUs (AMD EPYC), summing to 2.1 min.", "Its runs, timed or not, include those on the perfect crystal, and the semilocal search for the defect's structures."]}}